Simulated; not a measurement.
{"formula": "Hf2CuAuGa2", "space_group": "P3m1", "property": "optical response and colour of a metal", "method": {"name": "r²SCAN", "program": "dft", "known_error": "In our tests on 21 metals, its reflectance near 633 nm missed the measured one by 4 percentage points in the median, but by 19 to 28 in copper, TiN and AuAl₂, and in an earlier test by 38 in VN."}, "notes": ["The spectrum is that of independent particles, without local fields or spin–orbit coupling. The free electrons' damping isn't calculated, but taken as 0.1 eV. The transitions between bands are smeared by 0.1 eV, and their lifetimes, which would smooth peaks and dips, are left out.", "A reflectance is a flat surface's at normal incidence, and the colour is that of its mirror reflection in daylight. They and ε are means over polarisations. The film is free-standing and has that mean ε, and the sunlight is AM1.5G. The sphere is far smaller than the wavelength, and a value for a range is a mean over photon energy.", "The lowest plasmon is taken as the first energy at which ε₁ rises through zero with an ε₂ under 2, or under 5 if that zero is sharp. The strongest peak of energy loss can lie far higher. Over 8 eV ε₁ often grazes zero, so the plasmon can be many eV wide, and another zero could have counted. Its energy hasn't been tested against measurement."], "structure": {"cell": {"a": 4.248, "c": 6.586}, "sites": [["Hf", "1a", 0, 0, 0], ["Hf", "1a", 0, 0, 0.4857], ["Cu", "1b", "1/3", "2/3", 0.2054], ["Au", "1b", "1/3", "2/3", 0.7916], ["Ga", "1c", "2/3", "1/3", 0.2688], ["Ga", "1c", "2/3", "1/3", 0.6988]], "relaxed_in": "r²SCAN", "starting_structure": "a calculated one from the Open Quantum Materials Database"}, "values": {"unscreened_plasma_energy_of_free_electrons_eV": 2.59, "least_unscreened_plasma_energy_over_polarisations_eV": 2.0, "polarisation_of_plasmon_and_onset": "across c", "lowest_plasmon_eV": 13.88, "interband_onset_eV": null, "reflectance_percent": {"450 nm": 47, "550 nm": 51, "633 nm": 53, "650 nm": 54}, "permittivity_at_633_nm": {"ε1": 4.9, "ε2": 26}, "interband_ε2": {"0.5 eV": 0.58, "0.75 eV": 20, "1 eV": 35, "1.25 eV": 21, "1.5 eV": 20, "2 eV": 24, "3 eV": 14, "5 eV": 11}, "colour_CIELAB": {"L*": 77, "a*": 0, "b*": 4, "C*": 4}, "sunlight_absorbed_by_an_opaque_piece_percent": 48, "daylight_through_a_10_nm_film_percent": 22, "width_of_hyperbolic_range_eV": 0.0, "absorption_of_a_small_sphere_in_water_um2_per_um3": {"400 to 700 nm": 12, "700 to 1350 nm": 4.0}, "mean_interband_ε2_from_800_to_2500_nm": 21}, "ground_state": {"method": "r²SCAN", "program": "dft", "energy_above_hull_meV_per_atom": 21, "magnetic_order": "none"}, "notes_on_the_results": {"notes": ["The free electrons' plasma energy is 2.59 eV (2.8 across c and 2.0 along c). The plasmon is given for light polarised across c, where the crystal conducts best. That polarisation's ε₁ first rises through zero at 0.46 eV, but with an ε₂ of 9.4 that is too damped to count as a plasmon. The lowest zero that is sharp, or has little loss, is the plasmon at 13.88 eV.", "Up to 8 eV, the mean ε₂ of the transitions between bands has local peaks of 35 at 1.0 eV and 29 at 1.8 eV. For light polarised across c, the ε₂ of the transitions between bands is already over 1 at 0.3 eV, the lowest energy that is looked at, so no onset is given. A clear window, in which it stays under 1 just above the plasmon, is looked for only where the plasmon lies under 5 eV.", "At 633 nm, by axis, ε is 7.9 + 18i across c and −1.2 + 43i along c. Depending on the polarisation, it reflects 47% across c and 66% along c, a contrast of 18 points by the unrounded values.", "The absorption of a small sphere of it in water has no strong, clear peak between 0.5 and 5 eV, but rises to 48 μm² per μm³ by 5 eV. The sphere's plasmon needs ε₁ near −3.5 and a small ε₂.", "From 1.95 eV to 2.49 eV, ε₁ is negative for one polarisation and positive for another, and that is the widest of several such stretches. But to count as hyperbolic it has to be larger in size than ε₂ in both, and no such range is 0.05 eV wide. Within that stretch it comes nearest at 2.08 eV, where ε is 9.1 + 18i across c and −4.4 + 30i along c."]}, "run_times": {"this_property": ["r²SCAN single point with independent-particle optics (6 atoms, 700 k-points, 101 bands, k·p interpolation between the k-points): 92 s on 4 vCPUs (AMD EPYC)."]}}